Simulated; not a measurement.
{"formula": "Li2CoSiO4", "space_group": "Pna2_1", "property": "magnetic ground state among collinear orders", "method": {"name": "r²SCAN+U (U = 2.3 eV on Co)", "program": "dft", "known_error": "On oxides and halides with a U in our tests, it told rightly whether a magnet has a net moment or is an antiferromagnet in 158 of 184, missed measured ordered moments by 0.3 μB on average, and gave an order to 10 of 11 that really have none. Its competing phases and elements may have used one too. Put on one zero, their energies agreed within 0.13 meV per atom in nine of ten, but about one magnetic run in fifty ended in another state."}, "notes": ["The moments are spins alone, and a site's is that within a sphere whose radius is about 0.4 of its atom's shortest bond.", "A label such as O1 counts that element's sites, in the structure's order.", "In our tests on oxides, the gap in r²SCAN with a U missed measured ones by 0.5 eV on average, and was about as often too wide as too narrow."], "caution": "Some of these results are doubtful; see the notes after them.", "structure": {"cell": {"a": 10.677, "b": 6.233, "c": 4.934}, "sites": [["Li", "4a", 0.0784, 0.243, 0], ["Li", "4a", 0.1621, 1.0006, 0.4997], ["Co", "4a", 0.1648, 0.4937, 0.4971], ["Si", "4a", 0.0861, 0.7502, 0.9927], ["O", "4a", 0.0588, 0.2469, 0.601], ["O", "4a", 0.0889, 0.7503, 0.6612], ["O", "4a", 0.1584, 0.5318, 0.0952], ["O", "4a", 0.1576, 0.9656, 0.1036]], "relaxed_in": "r²SCAN+U (U = 2.3 eV on Co)", "starting_structure": "a calculated one from the Materials Project"}, "values": {"magnetic_order": "antiferromagnetic", "kind_of_order_is_decided_in_this_method": true, "net_moment_μB_per_formula_unit": 0.0, "site_moments_μB": {"Co": [2.5, -2.5], "O1": [0.04, -0.04], "O2": [0.04, -0.04], "O3": [0.03, -0.03], "O4": [0.03, -0.03]}, "list_of_orders": [{"order": "the ground state's order (spins opposed in half of the Co–Co pairs at 4.30 Å, half at 4.37 Å, all at 6.14 Å and half at 6.23 Å)", "energy_meV_per_magnetic_atom": -4.8}, {"order": "spins opposed in half of the Co–Co pairs at 4.30 Å, half at 4.37 Å, half at 6.14 Å and 3/4 at 6.23 Å", "energy_meV_per_magnetic_atom": -4.1}, {"order": "spins opposed in half of the Co–Co pairs at 4.30 Å, half at 4.37 Å, half at 6.14 Å and 1/4 at 6.23 Å", "energy_meV_per_magnetic_atom": -3.9}, {"order": "spins opposed in half of the Co–Co pairs at 4.30 Å, half at 4.37 Å, none at 6.14 Å and none at 6.23 Å", "energy_meV_per_magnetic_atom": -3.0}, {"order": "spins opposed in all of the Co–Co pairs at 4.30 Å, none at 4.37 Å, all at 6.14 Å and half at 6.23 Å", "energy_meV_per_magnetic_atom": -1.7}, {"order": "parallel spins", "energy_meV_per_magnetic_atom": 0}]}, "ground_state": {"method": "r²SCAN+U", "program": "dft", "energy_above_hull_meV_per_atom": 0}, "notes_on_the_results": {"notes": ["By their coarse meshes of k-points, the list's energies can be several meV off.", "Spins are opposed in half of the Co–Co pairs at 4.30 Å and in half at 4.37 Å.", "This is the lowest state found from 13 collinear starts. The list's distances and energies, per Co, are from rougher runs with fewer k-points, on the structure relaxed from parallel spins. With the full k-points, and relaxed only where that promised a gain, this state lies 4.8 meV per Co below parallel spins. Relaxing this order promised next to no gain, so its structure is the one to which the parallel start relaxed. The list leaves out further states, from −1.8 up.", "The electrons with a U may settle in several states, and this is the lowest that a search found in this cell."]}}